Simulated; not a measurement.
{"material": "amorphous SiO₂/largely crystalline HfO₂ with an oxide layer of 50% Nb and 50% W", "family": "dipole layers between amorphous silica and largely crystalline hafnia", "design": {"dopant": "W", "codopant": "Nb", "share": 50}, "added_cations_1e14_per_cm2": {"Nb": 3.63, "W": 3.63}, "method": "Learned potentials made this structure. NEP89 quenched the two films, and PET-MAD relaxed them, and then, with every mass set to 25 u, melted the middle of the stack at 5000 K, held it at 3200 K for 4.5 ps, cooled it to 1400 K in 9 ps and then to 100 K, and relaxed it. r²SCAN at 500 eV (PAW, Γ point, dipole correction) then relaxed it for up to 12 steps, towards 0.12 eV/Å. Atoms tagged 0 stayed where the potentials put them, and those tagged 2 moved as one body. The undoped stacks' and crystalline oxides' values were calculated beforehand in the DFT code, with the same PAW files. A threshold shift is the vacuum step of a blank, which is the same stack with a layer of HfO₂, less this stack's.", "check_against_measurements": "This method missed its check: for six elements, differences between mean shifts were 0.32 V off, where 0.25 was allowed and predicting no change gives 0.44. That supports a large change's direction, and not its size. The other quantities are unchecked. No measured shift was compared for Nb. No measured shift was compared for W.", "limits": "There is no silicon channel, gate metal or fixed charge, and the layer was put at the interface by hand. The potentials have no explicit long-range electrostatics. PET-MAD's energies favour large dipoles more than r²SCAN's do, so it probably exaggerates differences between layers. The slab's free faces can set its gap. The melt's height is fixed by an assumed volume for each oxide, which the added thickness mostly repeats.", "note": "This is one small glass. Its step scatters from glass to glass by 0.6 to 1.2 V, depending on the layer, so only the mean of many is a prediction. A state's shares are as the DFT code divides it among the atoms, and another division would give other shares.", "zero_of_the_shifts": "The blank only adds HfO₂ to HfO₂, which should shift nothing, yet its vacuum step lies 0.26 ± 0.05 V from that of the stack with no layer, for an unknown cause. So the zero of these shifts is unsure by about that much, and those from the blank were mostly more negative than the measured ones. This layer's mean shift is negative from the blank and positive from the stack with no layer, so the calculation doesn't show which way it moves a threshold.", "threshold_shift_of_all_cells_V": {"mean": -0.251, "standard_error": 0.067, "cells": 125, "mean_from_the_stack_with_no_layer": 0.015}, "r2SCAN": {"vacuum_step_hafnia_less_silica_eV": -1.229, "slab_gap_eV": 2.904, "highest_filled_state_shares": {"Si": 0.0, "O": 0.95, "Hf": 0.05, "W": 0.0, "Nb": 0.0}, "lowest_empty_state_shares": {"Si": 0.01, "O": 0.36, "Hf": 0.01, "W": 0.4, "Nb": 0.22}, "threshold_shift_V": -0.019, "largest_force_left_eV_per_angstrom": 0.104, "dopants": {"Nb": {"effective_coordination_number": 4.86, "oxygen_bond_angstrom": 1.929, "share_of_its_oxygens_on_Si": 0.24, "share_of_its_oxygens_on_Hf": 0.35}, "W": {"effective_coordination_number": 4.16, "oxygen_bond_angstrom": 1.811, "share_of_its_oxygens_on_Si": 0.24, "share_of_its_oxygens_on_Hf": 0.29}}, "Si_O_Si_bridges": 44, "oxygens_on_one_Si": 8, "O_O_bonds": 0}, "structure_from_the_learned_potentials": {"cell_angstrom": [10.5, 10.5, 30.0], "elements": "Si O O O O O O Si O Si O O Si O Si Si O O O O O O O Si O Si Si Si O Si O O Si O Si O O O Si Si O O O O O O Si Si O O O O O O Si Si O O O O O Si Si O O O O Si O Si O Si Hf O O Hf O O Hf Hf Hf O O Hf O O Hf O O O O O O Hf Hf O O Hf O O O O O O O O Hf O O Hf O O Hf Hf O O Hf O O O O O O Hf O Hf O O O Hf O O O Hf Hf Hf Hf O O O O O Hf Hf O O O O W W O Nb W O O O O O O Nb O O O W O O Nb O Nb O O O O O", "tags": "111010101010111010011001010101100011111010010110000111001101001101000001211112221112221121212212111211121112221221221211222121111212212121212222111111111111111111111111111111", "positions_angstrom": [[6.628, 3.81, 13.325], [3.106, 9.678, 10.683], [8.321, 7.93, 17.381], [4.388, 4.452, 6.004], [4.802, 6.467, 12.949], [7.135, 4.186, 5.937], [1.792, 1.192, 11.463], [8.097, 5.47, 6.313], [6.839, 3.307, 14.87], [2.338, 1.19, 5.749], [6.455, 1.161, 9.743], [5.652, 2.505, 7.382], [5.481, 7.636, 9.604], [6.718, 6.545, 9.909], [8.549, 3.304, 11.306], [0.326, 8.301, 8.374], [9.448, 9.299, 12.164], [5.387, 7.601, 7.982], [7.51, 8.94, 6.915], [7.123, 10.491, 12.038], [0.722, 5.878, 13.482], [2.685, 3.723, 7.716], [7.8, 0.941, 7.506], [0.773, 2.39, 11.038], [9.202, 10.196, 5.36], [5.998, 0.094, 10.896], [0.176, 9.542, 5.691], [1.735, 4.791, 12.818], [9.549, 5.746, 5.612], [3.22, 0.755, 10.808], [9.335, 4.412, 12.166], [5.148, 8.707, 5.72], [6.307, 1.23, 8.153], [0.181, 9.492, 7.305], [2.58, 8.234, 10.306], [5.148, 3.898, 12.705], [9.824, 8.406, 9.632], [3.954, 7.331, 10.171], [7.301, 5.232, 9.064], [5.132, 10.328, 5.976], [7.404, 2.8, 12.334], [1.743, 5.409, 5.776], [5.978, 4.854, 8.218], [1.088, 3.488, 12.174], [0.517, 6.892, 7.583], [3.385, 1.652, 9.447], [4.043, 5.061, 12.77], [0.481, 6.482, 6.009], [0.49, 7.967, 5.224], [2.345, 2.781, 5.291], [3.814, 0.568, 5.431], [5.878, 9.099, 10.23], [1.862, 8.408, 8.893], [9.652, 2.146, 11.017], [2.765, 4.144, 6.146], [6.256, 7.944, 6.651], [7.84, 4.065, 10.058], [2.85, 5.278, 11.662], [8.501, 5.274, 7.888], [4.675, 0.808, 11.546], [6.557, 0.323, 5.314], [7.849, 10.387, 6.244], [7.993, 9.459, 12.907], [1.298, 7.925, 11.339], [1.267, 0.123, 5.119], [1.067, 2.744, 9.476], [5.297, 0.058, 7.602], [2.272, 2.344, 8.462], [1.971, 1.234, 7.332], [5.749, 4.013, 6.828], [7.004, 6.656, 6.033], [10.174, 8.176, 11.218], [9.979, 2.21, 24.446], [4.594, 0.443, 21.059], [1.76, 2.325, 19.173], [0.445, 5.725, 20.711], [1.83, 9.105, 19.178], [3.581, 3.958, 24.872], [2.138, 7.457, 23.351], [4.729, 5.706, 24.439], [3.106, 3.932, 19.548], [9.78, 0.427, 21.025], [7.314, 9.167, 19.471], [9.977, 5.709, 24.454], [5.979, 5.708, 22.854], [6.021, 0.456, 24.82], [0.412, 2.224, 20.737], [7.043, 5.686, 19.199], [8.829, 7.46, 24.881], [9.454, 7.274, 14.653], [8.832, 0.466, 24.88], [0.407, 7.492, 17.271], [8.83, 3.957, 24.876], [4.728, 9.204, 24.444], [0.459, 9.269, 20.75], [0.728, 9.202, 22.869], [1.916, 5.713, 19.339], [8.377, 3.912, 19.501], [1.974, 0.53, 17.42], [0.772, 3.96, 24.819], [4.331, 9.263, 19.258], [4.626, 7.359, 20.882], [7.136, 7.35, 21.198], [3.256, 9.206, 23.057], [9.074, 1.731, 15.502], [7.126, 3.971, 21.189], [3.146, 7.46, 19.533], [8.508, 2.21, 23.057], [0.772, 0.459, 24.819], [7.394, 7.459, 23.347], [7.04, 2.163, 19.312], [3.581, 7.457, 24.871], [9.98, 9.208, 24.456], [5.786, 5.676, 20.744], [8.507, 9.211, 23.07], [3.253, 5.707, 23.055], [8.305, 0.535, 19.506], [0.735, 2.208, 22.863], [4.593, 4.015, 20.92], [7.096, 0.48, 21.219], [0.727, 5.712, 22.867], [3.26, 2.206, 23.062], [6.022, 3.964, 24.819], [5.691, 2.188, 20.764], [3.581, 0.455, 24.875], [5.773, 9.199, 20.761], [9.997, 9.738, 18.81], [1.872, 0.456, 21.118], [1.863, 3.922, 21.204], [7.395, 0.46, 23.352], [9.532, 2.19, 19.225], [8.506, 5.71, 23.066], [6.021, 7.454, 24.815], [8.283, 7.284, 19.373], [7.392, 3.96, 23.347], [3.193, 0.445, 19.554], [4.728, 2.207, 24.451], [9.388, 4.596, 14.895], [5.982, 2.214, 22.869], [9.852, 3.955, 21.006], [0.771, 7.459, 24.829], [5.982, 9.203, 22.862], [2.143, 3.957, 23.346], [2.144, 0.456, 23.348], [1.554, 8.68, 15.376], [2.154, 2.176, 15.273], [2.004, 5.764, 15.93], [7.239, 5.346, 13.405], [5.572, 7.63, 14.213], [1.789, 2.447, 16.911], [8.118, 9.94, 14.438], [9.083, 5.899, 13.278], [8.497, 3.31, 15.778], [7.524, 0.096, 17.316], [8.075, 3.78, 17.436], [9.832, 7.595, 20.703], [4.452, 8.877, 14.063], [9.876, 9.823, 16.274], [4.335, 5.613, 18.78], [0.803, 9.386, 17.383], [4.921, 6.265, 15.543], [3.244, 7.519, 17.435], [9.55, 5.626, 19.198], [8.053, 9.32, 16.254], [0.216, 3.172, 16.88], [1.856, 7.523, 21.202], [3.646, 5.861, 16.856], [7.052, 8.076, 13.084], [0.736, 7.097, 15.43], [4.252, 2.142, 19.234], [6.516, 8.35, 15.658], [9.347, 6.877, 11.694], [2.966, 4.57, 13.905], [3.023, 3.835, 17.361]]}, "structure_after_r2SCAN": {"cell_angstrom": [10.5, 10.5, 30.0], "elements": "Si O O O O O O Si O Si O O Si O Si Si O O O O O O O Si O Si Si Si O Si O O Si O Si O O O Si Si O O O O O O Si Si O O O O O O Si Si O O O O O Si Si O O O O Si O Si O Si Hf O O Hf O O Hf Hf Hf O O Hf O O Hf O O O O O O Hf Hf O O Hf O O O O O O O O Hf O O Hf O O Hf Hf O O Hf O O O O O O Hf O Hf O O O Hf O O O Hf Hf Hf Hf O O O O O Hf Hf O O O O W W O Nb W O O O O O O Nb O O O W O O Nb O Nb O O O O O", "tags": "111010101010111010011001010101100011111010010110000111001101001101000001211112221112221121212212111211121112221221221211222121111212212121212222111111111111111111111111111111", "positions_angstrom": [[6.962, 3.806, 13.42], [3.295, 9.781, 10.215], [8.57, 7.809, 17.316], [4.388, 4.452, 6.004], [5.04, 6.378, 12.923], [7.135, 4.186, 5.937], [1.876, 1.079, 11.388], [8.097, 5.47, 6.313], [7.218, 3.27, 14.935], [2.338, 1.19, 5.749], [6.467, 1.154, 9.742], [5.652, 2.505, 7.382], [5.543, 7.633, 9.607], [6.76, 6.518, 9.903], [8.711, 3.323, 11.218], [0.326, 8.301, 8.374], [9.546, 9.47, 12.124], [5.387, 7.601, 7.982], [7.51, 8.94, 6.915], [7.172, 10.549, 12.06], [1.053, 5.796, 13.399], [2.685, 3.723, 7.716], [7.8, 0.941, 7.506], [0.869, 2.316, 11.056], [9.202, 10.196, 5.36], [6.058, 0.077, 10.901], [0.176, 9.542, 5.691], [2.027, 4.635, 12.799], [9.549, 5.746, 5.612], [3.326, 0.781, 10.702], [9.582, 4.55, 11.791], [5.148, 8.707, 5.72], [6.307, 1.23, 8.153], [0.181, 9.492, 7.305], [2.687, 8.32, 10.207], [5.474, 3.821, 12.827], [9.896, 8.465, 9.671], [4.022, 7.36, 10.206], [7.312, 5.194, 9.061], [5.132, 10.328, 5.976], [7.746, 2.836, 12.41], [1.743, 5.409, 5.776], [5.978, 4.854, 8.218], [1.256, 3.357, 12.235], [0.517, 6.892, 7.583], [3.47, 1.79, 9.431], [4.331, 4.942, 12.789], [0.481, 6.482, 6.009], [0.49, 7.967, 5.224], [2.345, 2.781, 5.291], [3.814, 0.568, 5.431], [6.003, 9.073, 10.246], [1.881, 8.314, 8.841], [9.756, 2.092, 11.022], [2.765, 4.144, 6.146], [6.256, 7.944, 6.651], [7.821, 3.968, 10.011], [3.158, 5.04, 11.637], [8.501, 5.274, 7.888], [4.711, 0.754, 11.554], [6.557, 0.323, 5.314], [7.849, 10.387, 6.244], [8.093, 9.519, 12.88], [1.472, 8.214, 11.351], [1.267, 0.123, 5.119], [1.101, 2.735, 9.5], [5.297, 0.058, 7.602], [2.272, 2.344, 8.462], [1.971, 1.234, 7.332], [5.749, 4.013, 6.828], [7.004, 6.656, 6.033], [10.337, 8.351, 11.246], [10.237, 2.072, 24.387], [4.869, 0.306, 21.002], [2.039, 2.212, 19.085], [0.72, 5.6, 20.653], [2.114, 8.976, 19.112], [3.839, 3.821, 24.814], [2.396, 7.319, 23.292], [4.987, 5.569, 24.38], [3.389, 3.802, 19.504], [10.053, 0.297, 20.985], [7.602, 9.034, 19.433], [10.235, 5.571, 24.396], [6.237, 5.57, 22.795], [6.279, 0.319, 24.761], [0.698, 2.091, 20.675], [7.33, 5.549, 19.129], [9.087, 7.322, 24.822], [9.749, 7.114, 14.684], [9.09, 0.328, 24.822], [0.681, 7.367, 17.239], [9.088, 3.82, 24.817], [4.986, 9.066, 24.386], [0.73, 9.147, 20.688], [0.986, 9.064, 22.81], [2.191, 5.577, 19.284], [8.675, 3.78, 19.446], [2.261, 0.404, 17.36], [1.03, 3.823, 24.76], [4.618, 9.12, 19.207], [4.903, 7.221, 20.84], [7.414, 7.206, 21.131], [3.514, 9.068, 22.998], [9.337, 1.532, 15.45], [7.398, 3.839, 21.13], [3.426, 7.324, 19.494], [8.766, 2.072, 22.998], [1.03, 0.321, 24.76], [7.652, 7.321, 23.288], [7.332, 2.047, 19.248], [3.838, 7.319, 24.813], [10.237, 9.07, 24.397], [6.067, 5.538, 20.678], [8.765, 9.073, 23.011], [3.511, 5.57, 22.997], [8.591, 0.408, 19.46], [0.993, 2.07, 22.805], [4.869, 3.879, 20.87], [7.364, 0.354, 21.156], [0.985, 5.574, 22.808], [3.517, 2.068, 23.004], [6.28, 3.826, 24.76], [5.978, 2.06, 20.701], [3.839, 0.317, 24.816], [6.055, 9.057, 20.706], [10.286, 9.634, 18.756], [2.147, 0.33, 21.052], [2.138, 3.78, 21.143], [7.653, 0.322, 23.294], [9.83, 2.054, 19.169], [8.764, 5.572, 23.007], [6.278, 7.316, 24.756], [8.563, 7.15, 19.305], [7.65, 3.822, 23.288], [3.492, 0.304, 19.51], [4.985, 2.069, 24.393], [9.783, 4.332, 14.623], [6.239, 2.076, 22.81], [10.13, 3.823, 20.946], [1.029, 7.322, 24.77], [6.24, 9.065, 22.803], [2.401, 3.819, 23.288], [2.402, 0.318, 23.289], [1.85, 8.593, 15.381], [2.624, 2.015, 15.248], [2.273, 5.642, 15.907], [7.583, 5.335, 13.437], [5.786, 7.575, 14.189], [2.129, 2.304, 16.843], [8.296, 9.906, 14.427], [9.446, 5.806, 13.216], [8.942, 3.163, 15.724], [7.801, -0.012, 17.305], [8.521, 3.692, 17.367], [10.11, 7.475, 20.629], [4.601, 8.764, 14.086], [10.144, 9.667, 16.216], [4.616, 5.491, 18.758], [1.097, 9.262, 17.32], [5.185, 6.18, 15.509], [3.517, 7.388, 17.398], [9.843, 5.502, 19.145], [8.307, 9.226, 16.224], [0.54, 3.005, 16.678], [2.126, 7.392, 21.139], [3.932, 5.731, 16.825], [7.182, 8.124, 13.022], [1.04, 6.992, 15.405], [4.534, 2.006, 19.182], [6.735, 8.296, 15.621], [9.63, 7.036, 11.828], [3.235, 4.44, 13.908], [3.321, 3.711, 17.318]]}, "run_times": ["melt and quench of 2 cells with the learned potential PET-MAD, 64 runs (174 atoms): 2,181 to 5,642 s each on 4 vCPUs (AMD EPYC, Intel Xeon).", "r²SCAN relaxation, 128 runs (174 atoms): 111 to 949 s each on 16 vCPUs (AMD EPYC, Intel Xeon).", "HSE06 single point, 4 runs (174 atoms): 442 to 530 s each on 16 vCPUs (AMD EPYC)."]}